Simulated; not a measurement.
{"formula": "GaGe2Bi", "space_group": "I-42d", "property": "optical response and colour of a metal", "method": {"name": "r²SCAN+rVV10", "program": "dft", "known_error": "In our tests on 21 metals, its reflectance near 633 nm missed the measured one by 4 percentage points in the median, but by 19 to 28 in copper, TiN and AuAl₂, and in an earlier test by 38 in VN."}, "notes": ["The spectrum is that of independent particles, without local fields or spin–orbit coupling. The free electrons' damping isn't calculated, but taken as 0.1 eV. The transitions between bands are smeared by 0.1 eV, and their lifetimes, which would smooth peaks and dips, are left out.", "A reflectance is a flat surface's at normal incidence, and the colour is that of its mirror reflection in daylight. They and ε are means over polarisations. The film is free-standing and has that mean ε, and the sunlight is AM1.5G. The sphere is far smaller than the wavelength, and a value for a range is a mean over photon energy. The dip is the lowest clear local minimum from 390 to 750 nm, and its place is only rough.", "The lowest plasmon is taken as the first energy at which ε₁ rises through zero with an ε₂ under 2, or under 5 if that zero is sharp. The strongest peak of energy loss can lie far higher. Over 8 eV ε₁ often grazes zero, so the plasmon can be many eV wide, and another zero could have counted. Its energy hasn't been tested against measurement."], "values": {"unscreened_plasma_energy_of_free_electrons_eV": 1.55, "polarisation_of_plasmon_and_onset": "none, as they are those of the mean ε", "lowest_plasmon_eV": 14.91, "interband_onset_eV": null, "reflectance_percent": {"450 nm": 47, "550 nm": 41, "633 nm": 42, "650 nm": 43}, "permittivity_at_633_nm": {"ε1": 9.3, "ε2": 14}, "dip_in_reflectance": {"wavelength_nm": 560, "reflectance_percent": 41}, "interband_ε2": {"0.5 eV": 2.3, "0.75 eV": 7.3, "1 eV": 27, "1.25 eV": 26, "1.5 eV": 21, "2 eV": 14, "3 eV": 20, "5 eV": 9.5}, "colour_CIELAB": {"L*": 71, "a*": 2, "b*": -6, "C*": 6}, "sunlight_absorbed_by_an_opaque_piece_percent": 52, "daylight_through_a_10_nm_film_percent": 30, "width_of_hyperbolic_range_eV": 0.0, "absorption_of_a_small_sphere_in_water_um2_per_um3": {"400 to 700 nm": 9.0, "700 to 1350 nm": 4.4}, "mean_interband_ε2_from_800_to_2500_nm": 18}, "structure": {"cell": {"a": 5.995, "c": 12.063}, "sites": [["Ga", "4a", 0, 0, 0], ["Ge", "8d", 0.2083, 0.25, 0.125], ["Bi", "4b", 0, 0, 0.5]], "relaxed_in": "r²SCAN+rVV10", "starting_structure": "a calculated one from the Alexandria database"}, "ground_state": {"method": "r²SCAN+rVV10", "program": "dft", "energy_above_hull_meV_per_atom": 108, "magnetic_order": "none"}, "notes_on_the_results": {"notes": ["The free electrons' plasma energy is 1.55 eV (1.6 across c and 1.5 along c). The mean ε₁ first rises through zero at 0.29 eV, but with an ε₂ of 10 that is too damped to count as a plasmon. The lowest zero that is sharp, or has little loss, is the plasmon at 14.91 eV.", "Up to 8 eV, the mean ε₂ of the transitions between bands has local peaks of 29 at 1.1 eV and 24 at 3.4 eV. It is already over 1 at 0.3 eV, the lowest energy that is looked at, so no onset is given. A clear window, in which it stays under 1 just above the plasmon, is looked for only where the plasmon lies under 5 eV.", "The absorption of a small sphere of it in water has no strong, clear peak between 0.5 and 5 eV, but rises to 52 μm² per μm³ by 5 eV. The sphere's plasmon needs ε₁ near −3.5 and a small ε₂."]}, "run_times": {"this_property": ["r²SCAN+rVV10 single point with independent-particle optics (8 atoms, 288 k-points, 60 empty bands): 16 min on 4 vCPUs (AMD EPYC)."]}}